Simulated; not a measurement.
{"formula": "La2IrZnC", "space_group": "P4/mmm", "property": "orbital make-up of the electronic states", "method": {"name": "r²SCAN, with Löwdin's projections of the states", "program": "our DFT code", "known_error": "In our tests on 61 crystals, our DFT code and VASP agreed within 0.05 eV on a centre and 1 point on a share nine times in ten, but another choice of orbitals often changes a share by 10 to 60% of itself, and typically moves a centre by 0.1 eV, or by 0.3 for an early metal's d and 0.7 for a metal's p."}, "notes": ["Our DFT code projects the states on free atoms' orbitals, made orthogonal by Löwdin's method, and our own script averages over energy, so counts and shares are approximate.", "A shell's centre is the mean energy of the middle 80% of its filled states, over all its element's atoms, and its marks are the means around their 10% and 90% points. Its count includes its share of the bonds, so a formally empty shell has one too.", "In our tests against measurement (in arXiv:1505.05245 and arXiv:2007.11150), r²SCAN put the d states of Zn and Cd 1.6 to 3.2 eV too high.", "Energies are from the Fermi level, and states are counted down to −12 eV, or −17 for La 5d, Zn 3d and C 2p. A shell may have gaps between its marks, so its centre is a mean and needn't be a level. Weight in a distant band can pull a mark far out, and the centre too.", "Densities of states are of both spins, and are converged to about 5%, except beside narrow peaks and in dips. Those at the Fermi level are averaged over about 0.1 eV, so beside a steep edge they take in its tail.", "The rest of the states lies in shells that aren't named, such as most elements' outer s, or in no orbital, as between the atoms. Most metals' empty p shells aren't projected on, so their neighbours' counts and shares take in part of that weight.", "The d shell of La is wide enough to take in part of the neighbours' states, so its weight in the filled states and at the Fermi level can be too high.", "The f shell of La is empty in the free atom, so its count is mixed in from other states, and its weight in the filled states and at the Fermi level depends much on the projection.", "These states are calculated without spin–orbit coupling, which would split Ir 5d."], "structure": {"cell": {"a": 5.379, "c": 3.858}, "sites": [["La", "2e", 0, 0.5, 0.5], ["Ir", "1a", 0, 0, 0], ["Zn", "1c", 0.5, 0.5, 0], ["C", "1b", 0, 0, 0.5]], "relaxed_in": "r²SCAN", "starting_structure": "a calculated one from the Alexandria database"}, "values": {"filled_shells": {"La 5d": {"electrons_per_atom": 2.2, "centre_eV": -2.34, "lower_mark_eV": -5.9, "upper_mark_eV": -0.4}, "La 4f": {"electrons_per_atom": 0.2, "centre_eV": -1.88, "lower_mark_eV": -5.0, "upper_mark_eV": -0.2}, "Ir 5d": {"electrons_per_atom": 7.5, "centre_eV": -3.18, "lower_mark_eV": -5.5, "upper_mark_eV": -1.8}, "Zn 3d": {"electrons_per_atom": 10.0, "centre_eV": -7.4, "lower_mark_eV": -7.4, "upper_mark_eV": -7.3}, "C 2p": {"electrons_per_atom": 3.2, "centre_eV": -3.8, "lower_mark_eV": -6.5, "upper_mark_eV": -1.4}}, "states_at_the_fermi_level_per_eV_per_atom": 0.59, "mean_states_per_eV_per_atom_in_ranges_from_the_fermi_level": {"−1.5 to 0 eV": 0.5, "−0.3 to 0 eV": 0.52, "0 to 0.3 eV": 0.52, "0 to 1.5 eV": 0.85}, "shares_at_the_fermi_level_percent": {"La 5d": 46, "Ir 5d": 15, "La 4f": 8, "C 2p": 6, "the rest": 24}, "states_at_the_fermi_level_per_eV_per_atom_of_its_element": {"La 5d": 0.68, "La 4f": 0.12, "Ir 5d": 0.43, "Zn 3d": 0.009, "C 2p": 0.18}}, "ground_state": {"method": "r²SCAN", "program": "our DFT code", "energy_above_hull_meV_per_atom": 55, "magnetic_order": "none"}, "notes_on_the_results": {"notes": ["Within 1.5 eV of the Fermi level the density of states, per eV and atom and averaged over about 0.1 eV, is highest (1.33) at the upper end of that range. Within 1.5 eV of the Fermi level it is lowest (0.40) at −0.30 eV."]}, "run_times": {"this_property": ["Our DFT code, r²SCAN single point with density of states (5 atoms, 441 k-points, 2,448-point k-mesh for the density of states): 16 s on 4 vCPUs (AMD EPYC)."]}}